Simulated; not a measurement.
{"material": "CoAl(110) on Ni₂Si(210) (Co₂Si structure)", "family": "metal films on silicides and a germanide", "design": {"metal": "CoAl(110)", "substrate": "Ni2Si(210)"}, "interface": "CoAl(110) on Ni₂Si(210) (Co₂Si structure)", "metal_structure": "caesium chloride", "model": "A clean film on a clean face, at 0 K. It is strained to a common cell with at least six of its atoms to a layer, and never to a smaller one or a multiple of that, even where the two lattices match, so it usually meets the face at many different sites. The work of adhesion is the work to part them, or twice the metal's surface energy if that is less. The contact angle follows from it by the Young–Dupré equation.", "method": "r²SCAN+rVV10 with PAW at 450 eV, in the DFT code. The learned potential PET-MAD searched for the face's reconstruction and the film's placing, and DFT relaxed the lowest that it found, with the ceramic's lower half held and the film's outer layers rigid. There is no dipole correction. Each material's crystal and surface energy, and an insulator's band edges, were calculated once beforehand, and aren't among this design's timed runs.", "check_against_measurements": {"summary": "No measurement of wetting was found for these crystals, so the values are unchecked. On insulating oxides and halides, the same method's changes were 0.73 J/m² off, against 0.84 for predicting none.", "properties": {}}, "warnings": ["The film is perfectly ordered, and none of its elements is let gather at a face. Its contact angle is only formal."], "work_of_adhesion_J_per_m2": 3.93, "work_to_part_J_per_m2": 3.93, "work_to_part_before_sides_relax_J_per_m2": 4.45, "work_to_part_by_PET_MAD_J_per_m2": 3.38, "given_back_as_sides_relax_J_per_m2": {"film": 0.31, "ceramic": 0.22}, "contact_angle_degrees": 62, "metal_surface_energy_J_per_m2": 2.67, "ceramic_surface_energy_mean_of_both_faces_J_per_m2": 2.19, "first_layer_above_highest_ceramic_atom_angstrom": 1.8, "first_layer_to_nearest_ceramic_atom": {"Al–Si": {"least_angstrom": 2.44, "mean_angstrom": 2.74, "film_atoms": 11, "film_atoms_near_the_least": 8, "near_means_within_angstrom": 0.35}, "Al–Ni": {"least_angstrom": 2.33, "mean_angstrom": 2.5, "film_atoms": 11, "film_atoms_near_the_least": 10, "near_means_within_angstrom": 0.35}, "Co–Si": {"least_angstrom": 2.28, "mean_angstrom": 2.46, "film_atoms": 11, "film_atoms_near_the_least": 10, "near_means_within_angstrom": 0.35}, "Co–Ni": {"least_angstrom": 2.31, "mean_angstrom": 2.47, "film_atoms": 11, "film_atoms_near_the_least": 11, "near_means_within_angstrom": 0.35}}, "in_the_top_angstrom_of_a_cell_of_the_bare_face": "4 Si and 8 Ni", "area_angstrom2": 124.1, "film_principal_strains": [0.0588, -0.051], "angle_as_laid_between_film_shortest_in_plane_bond_and_face_shortest_repeat_degrees": 9.0, "k_mesh": [3, 2, 1], "crystals": ["Ni₂Si is indexed in Pnma, with a = 4.908 Å, b = 3.693 Å, c = 6.997 Å, as DFT relaxed it. It started from the Crystallography Open Database's entry 2310985, which PET-MAD relaxed first.", "CoAl is indexed in Pm-3m, with a = 2.818 Å, as DFT relaxed it. It started from the Materials Project's entry mp-284, which PET-MAD relaxed first."], "structure_relaxed_by_PET_MAD": {"cell_angstrom": [[-8.869, 0.0, 0.0], [0.0, -13.993, 0.0], [0.0, 0.0, 27.672]], "elements": ["Si", "Si", "Si", "Si", "Ni", "Ni", "Ni", "Ni", "Ni", "Ni", "Ni", "Ni", "Ni", "Ni", "Ni", "Ni", "Ni", "Ni", "Ni", "Ni", "Si", "Si", "Si", "Si", "Si", "Si", "Si", "Si", "Ni", "Ni", "Ni", "Ni", "Ni", "Ni", "Ni", "Ni", "Ni", "Ni", "Ni", "Ni", "Ni", "Ni", "Ni", "Ni", "Si", "Si", "Si", "Si", "Si", "Si", "Si", "Si", "Ni", "Ni", "Ni", "Ni", "Ni", "Ni", "Ni", "Ni", "Ni", "Ni", "Ni", "Ni", "Ni", "Ni", "Ni", "Ni", "Si", "Si", "Si", "Si", "Si", "Si", "Si", "Si", "Ni", "Ni", "Ni", "Ni", "Ni", "Ni", "Ni", "Ni", "Ni", "Ni", "Ni", "Ni", "Ni", "Ni", "Ni", "Ni", "Si", "Si", "Si", "Si", "Si", "Si", "Si", "Si", "Ni", "Ni", "Ni", "Ni", "Ni", "Ni", "Ni", "Ni", "Ni", "Ni", "Ni", "Ni", "Ni", "Ni", "Ni", "Ni", "Si", "Si", "Si", "Si", "Al", "Al", "Al", "Al", "Al", "Al", "Al", "Al", "Al", "Al", "Al", "Co", "Co", "Co", "Co", "Co", "Co", "Co", "Co", "Co", "Co", "Co", "Al", "Al", "Al", "Al", "Al", "Al", "Al", "Al", "Al", "Al", "Al", "Co", "Co", "Co", "Co", "Co", "Co", "Co", "Co", "Co", "Co", "Co", "Al", "Al", "Al", "Al", "Al", "Al", "Al", "Al", "Al", "Al", "Al", "Co", "Co", "Co", "Co", "Co", "Co", "Co", "Co", "Co", "Co", "Co", "Al", "Al", "Al", "Al", "Al", "Al", "Al", "Al", "Al", "Al", "Al", "Co", "Co", "Co", "Co", "Co", "Co", "Co", "Co", "Co", "Co", "Co"], "positions_angstrom": [[-1.596, -2.66, 5.5], [-1.596, -9.656, 5.5], [-6.028, -0.834, 5.505], [-6.028, -7.83, 5.505], [-3.772, -1.402, 5.677], [-3.772, -8.399, 5.677], [-8.207, -2.094, 5.678], [-8.207, -9.091, 5.678], [-5.788, -3.06, 5.796], [-5.788, -10.057, 5.796], [-1.353, -0.432, 5.795], [-1.353, -7.429, 5.795], [-3.391, -3.896, 6.119], [-3.391, -10.893, 6.119], [-7.825, -6.596, 6.119], [-7.825, -13.593, 6.119], [-5.504, -5.605, 6.186], [-5.504, -12.601, 6.186], [-1.068, -4.884, 6.185], [-1.068, -11.881, 6.185], [-3.207, -6.155, 6.126], [-3.207, -13.152, 6.126], [-7.64, -4.338, 6.125], [-7.64, -11.335, 6.125], [-4.586, -2.676, 7.607], [-4.586, -9.673, 7.607], [-0.152, -0.822, 7.606], [-0.152, -7.818, 7.606], [-2.364, -2.039, 7.647], [-2.364, -9.035, 7.647], [-6.799, -1.458, 7.648], [-6.799, -8.455, 7.648], [-0.03, -3.11, 7.784], [-0.03, -10.106, 7.784], [-4.464, -0.388, 7.783], [-4.464, -7.385, 7.783], [-6.468, -3.942, 8.124], [-6.468, -10.939, 8.124], [-2.033, -6.552, 8.124], [-2.033, -13.548, 8.124], [-8.604, -5.551, 8.273], [-8.604, -12.548, 8.273], [-4.169, -4.944, 8.274], [-4.169, -11.94, 8.274], [-6.369, -6.212, 8.234], [-6.369, -13.209, 8.234], [-1.935, -4.281, 8.233], [-1.935, -11.278, 8.233], [-7.666, -2.701, 9.642], [-7.666, -9.698, 9.642], [-3.232, -0.797, 9.642], [-3.232, -7.794, 9.642], [-5.446, -2.051, 9.647], [-5.446, -9.048, 9.647], [-1.012, -1.447, 9.647], [-1.012, -8.444, 9.647], [-3.131, -3.079, 9.795], [-3.131, -10.076, 9.795], [-7.565, -0.419, 9.795], [-7.565, -7.416, 9.795], [-0.668, -3.932, 10.153], [-0.712, -10.879, 10.171], [-5.124, -6.595, 10.176], [-5.128, -13.578, 10.135], [-2.805, -5.541, 10.297], [-2.854, -12.511, 10.278], [-7.23, -4.974, 10.298], [-7.284, -11.946, 10.262], [-0.579, -6.233, 10.328], [-0.656, -13.188, 10.225], [-5.021, -4.286, 10.304], [-5.059, -11.265, 10.29], [-6.297, -0.802, 11.714], [-6.299, -7.795, 11.835], [-1.842, -2.722, 11.703], [-1.916, -9.703, 11.83], [-4.069, -1.517, 11.639], [-4.068, -8.486, 11.704], [-8.496, -2.029, 11.693], [-8.543, -8.994, 11.709], [-6.154, -3.065, 11.902], [-6.257, -10.054, 11.877], [-1.796, -0.432, 11.795], [-1.737, -7.458, 11.923], [-3.746, -3.918, 12.222], [-3.858, -10.885, 12.269], [-8.195, -6.615, 12.294], [-8.235, -13.558, 12.077], [-1.45, -4.987, 12.28], [-1.566, -11.944, 12.267], [-5.873, -5.532, 12.301], [-5.966, -12.522, 12.208], [-3.688, -6.26, 12.314], [-3.753, -13.232, 12.251], [-8.111, -4.256, 12.283], [-8.249, -11.23, 12.252], [-0.459, -0.748, 13.723], [-0.593, -7.807, 14.019], [-4.885, -2.719, 14.001], [-5.156, -9.893, 13.989], [-7.135, -1.61, 13.788], [-7.233, -8.582, 13.957], [-2.689, -1.953, 13.699], [-2.882, -9.059, 14.027], [-0.33, -2.964, 13.923], [-0.591, -10.117, 13.957], [-4.895, -0.538, 13.768], [-4.84, -7.525, 13.939], [-6.814, -3.971, 14.174], [-7.03, -11.184, 14.135], [-2.384, -6.42, 14.174], [-2.461, -13.639, 14.096], [-4.454, -4.98, 14.304], [-4.755, -12.204, 14.228], [-0.064, -5.37, 14.252], [-0.258, -12.56, 14.182], [-2.254, -4.09, 14.261], [-2.568, -11.413, 14.297], [-6.672, -6.217, 14.334], [-6.934, -13.448, 14.121], [-2.053, -10.044, 16.259], [-3.797, 0.03, 16.06], [-1.436, -1.327, 16.057], [-3.004, -5.236, 16.3], [-4.498, -8.809, 16.192], [-6.109, -12.586, 16.267], [-5.448, -3.907, 16.262], [-6.969, -7.698, 16.285], [-8.535, -11.348, 16.135], [-7.842, -2.618, 16.05], [-0.558, -6.41, 16.273], [-2.528, -7.648, 16.239], [-4.05, -11.256, 16.238], [-1.733, -12.619, 16.199], [-3.4, -2.775, 15.992], [-5.028, -6.404, 16.234], [-6.475, -10.074, 16.184], [-5.783, -1.351, 16.015], [-7.428, -5.177, 16.249], [-8.951, -8.844, 16.11], [-8.186, -0.056, 15.985], [-0.963, -3.927, 16.181], [-1.313, -8.284, 18.197], [-2.938, -12.08, 18.186], [-0.512, 0.613, 18.126], [-2.163, -3.179, 18.142], [-3.755, -7.017, 18.211], [-5.353, -10.791, 18.199], [-4.567, -1.92, 18.095], [-6.184, -5.739, 18.218], [-7.776, -9.545, 18.175], [-6.98, -0.65, 18.094], [-8.609, -4.452, 18.204], [-3.333, -9.527, 18.221], [-4.951, 0.61, 18.178], [-2.558, -0.634, 18.14], [-4.171, -4.461, 18.219], [-5.758, -8.276, 18.225], [-7.378, -12.08, 18.192], [-6.604, -3.175, 18.181], [-8.19, -7.007, 18.226], [-0.9, -10.828, 18.199], [-9.01, -1.913, 18.122], [-1.744, -5.738, 18.233], [-2.14, -10.183, 20.18], [-3.753, -0.006, 20.18], [-1.334, -1.278, 20.18], [-2.946, -5.094, 20.18], [-4.559, -8.911, 20.18], [-6.171, -12.727, 20.18], [-5.365, -3.822, 20.18], [-6.978, -7.639, 20.18], [-8.59, -11.455, 20.18], [-7.784, -2.55, 20.18], [-0.528, -6.367, 20.18], [-2.543, -7.639, 20.18], [-4.156, -11.455, 20.18], [-1.737, -12.727, 20.18], [-3.35, -2.55, 20.18], [-4.962, -6.366, 20.18], [-6.574, -10.183, 20.18], [-5.768, -1.278, 20.18], [-7.381, -5.094, 20.18], [-8.993, -8.911, 20.18], [-8.187, -0.006, 20.18], [-0.931, -3.822, 20.18], [-1.334, -8.275, 22.172], [-2.946, -12.091, 22.172], [-0.528, 0.63, 22.172], [-2.14, -3.186, 22.172], [-3.753, -7.003, 22.172], [-5.365, -10.819, 22.172], [-4.559, -1.914, 22.172], [-6.171, -5.73, 22.172], [-7.784, -9.547, 22.172], [-6.978, -0.642, 22.172], [-8.59, -4.458, 22.172], [-3.35, -9.547, 22.172], [-4.962, 0.63, 22.172], [-2.543, -0.642, 22.172], [-4.156, -4.458, 22.172], [-5.768, -8.275, 22.172], [-7.381, -12.091, 22.172], [-6.574, -3.186, 22.172], [-8.187, -7.003, 22.172], [-0.931, -10.819, 22.172], [-8.993, -1.914, 22.172], [-1.737, -5.73, 22.172]]}, "structure_relaxed_by_DFT": {"cell_angstrom": [[-8.869, 0.0, 0.0], [0.0, -13.993, 0.0], [0.0, 0.0, 27.672]], "elements": ["Si", "Si", "Si", "Si", "Ni", "Ni", "Ni", "Ni", "Ni", "Ni", "Ni", "Ni", "Ni", "Ni", "Ni", "Ni", "Ni", "Ni", "Ni", "Ni", "Si", "Si", "Si", "Si", "Si", "Si", "Si", "Si", "Ni", "Ni", "Ni", "Ni", "Ni", "Ni", "Ni", "Ni", "Ni", "Ni", "Ni", "Ni", "Ni", "Ni", "Ni", "Ni", "Si", "Si", "Si", "Si", "Si", "Si", "Si", "Si", "Ni", "Ni", "Ni", "Ni", "Ni", "Ni", "Ni", "Ni", "Ni", "Ni", "Ni", "Ni", "Ni", "Ni", "Ni", "Ni", "Si", "Si", "Si", "Si", "Si", "Si", "Si", "Si", "Ni", "Ni", "Ni", "Ni", "Ni", "Ni", "Ni", "Ni", "Ni", "Ni", "Ni", "Ni", "Ni", "Ni", "Ni", "Ni", "Si", "Si", "Si", "Si", "Si", "Si", "Si", "Si", "Ni", "Ni", "Ni", "Ni", "Ni", "Ni", "Ni", "Ni", "Ni", "Ni", "Ni", "Ni", "Ni", "Ni", "Ni", "Ni", "Si", "Si", "Si", "Si", "Al", "Al", "Al", "Al", "Al", "Al", "Al", "Al", "Al", "Al", "Al", "Co", "Co", "Co", "Co", "Co", "Co", "Co", "Co", "Co", "Co", "Co", "Al", "Al", "Al", "Al", "Al", "Al", "Al", "Al", "Al", "Al", "Al", "Co", "Co", "Co", "Co", "Co", "Co", "Co", "Co", "Co", "Co", "Co", "Al", "Al", "Al", "Al", "Al", "Al", "Al", "Al", "Al", "Al", "Al", "Co", "Co", "Co", "Co", "Co", "Co", "Co", "Co", "Co", "Co", "Co", "Al", "Al", "Al", "Al", "Al", "Al", "Al", "Al", "Al", "Al", "Al", "Co", "Co", "Co", "Co", "Co", "Co", "Co", "Co", "Co", "Co", "Co"], "positions_angstrom": [[-1.596, -2.66, 5.5], [-1.596, -9.656, 5.5], [-6.028, -0.834, 5.505], [-6.028, -7.83, 5.505], [-3.772, -1.402, 5.677], [-3.772, -8.399, 5.677], [-8.207, -2.094, 5.678], [-8.207, -9.091, 5.678], [-5.788, -3.06, 5.796], [-5.788, -10.057, 5.796], [-1.353, -0.432, 5.795], [-1.353, -7.429, 5.795], [-3.391, -3.896, 6.119], [-3.391, -10.893, 6.119], [-7.825, -6.596, 6.119], [-7.825, -13.593, 6.119], [-5.504, -5.605, 6.186], [-5.504, -12.601, 6.186], [-1.068, -4.884, 6.185], [-1.068, -11.881, 6.185], [-3.207, -6.155, 6.126], [-3.207, -13.152, 6.126], [-7.64, -4.338, 6.125], [-7.64, -11.335, 6.125], [-4.586, -2.676, 7.607], [-4.586, -9.673, 7.607], [-0.152, -0.822, 7.606], [-0.152, -7.818, 7.606], [-2.364, -2.039, 7.647], [-2.364, -9.035, 7.647], [-6.799, -1.458, 7.648], [-6.799, -8.455, 7.648], [-0.03, -3.11, 7.784], [-0.03, -10.106, 7.784], [-4.464, -0.388, 7.783], [-4.464, -7.385, 7.783], [-6.468, -3.942, 8.124], [-6.468, -10.939, 8.124], [-2.033, -6.552, 8.124], [-2.033, -13.548, 8.124], [-8.604, -5.551, 8.273], [-8.604, -12.548, 8.273], [-4.169, -4.944, 8.274], [-4.169, -11.94, 8.274], [-6.369, -6.212, 8.234], [-6.369, -13.209, 8.234], [-1.935, -4.281, 8.233], [-1.935, -11.278, 8.233], [-7.666, -2.701, 9.642], [-7.666, -9.698, 9.642], [-3.232, -0.797, 9.642], [-3.232, -7.794, 9.642], [-5.446, -2.051, 9.647], [-5.446, -9.048, 9.647], [-1.012, -1.447, 9.647], [-1.012, -8.444, 9.647], [-3.131, -3.079, 9.795], [-3.131, -10.076, 9.795], [-7.565, -0.419, 9.795], [-7.565, -7.416, 9.795], [-0.663, -3.944, 10.139], [-0.701, -10.883, 10.153], [-5.118, -6.589, 10.16], [-5.12, -13.573, 10.126], [-2.776, -5.567, 10.295], [-2.824, -12.534, 10.273], [-7.203, -4.954, 10.294], [-7.251, -11.928, 10.257], [-0.54, -6.227, 10.37], [-0.61, -13.176, 10.262], [-4.981, -4.303, 10.333], [-5.015, -11.275, 10.337], [-6.298, -0.834, 11.672], [-6.32, -7.822, 11.771], [-1.86, -2.691, 11.639], [-1.925, -9.682, 11.77], [-4.061, -1.471, 11.625], [-4.065, -8.438, 11.697], [-8.493, -2.078, 11.68], [-8.529, -9.038, 11.696], [-6.13, -3.088, 11.897], [-6.227, -10.061, 11.9], [-1.773, -0.414, 11.797], [-1.716, -7.452, 11.945], [-3.73, -3.887, 12.222], [-3.84, -10.85, 12.289], [-8.179, -6.644, 12.307], [-8.202, -13.598, 12.088], [-1.43, -4.936, 12.282], [-1.55, -11.903, 12.27], [-5.848, -5.584, 12.308], [-5.945, -12.56, 12.218], [-3.644, -6.225, 12.328], [-3.71, -13.195, 12.268], [-8.065, -4.295, 12.297], [-8.209, -11.268, 12.258], [-0.45, -0.763, 13.715], [-0.602, -7.832, 14.026], [-4.893, -2.69, 14.003], [-5.14, -9.88, 14.006], [-7.122, -1.604, 13.735], [-7.218, -8.557, 13.922], [-2.678, -1.977, 13.657], [-2.85, -9.065, 13.978], [-0.307, -2.972, 13.907], [-0.559, -10.114, 13.922], [-4.876, -0.518, 13.741], [-4.829, -7.518, 13.918], [-6.806, -3.954, 14.177], [-6.999, -11.202, 14.13], [-2.376, -6.405, 14.178], [-2.437, -13.659, 14.106], [-4.429, -4.946, 14.295], [-4.722, -12.19, 14.222], [-0.05, -5.39, 14.234], [-0.232, -12.57, 14.164], [-2.221, -4.084, 14.279], [-2.518, -11.427, 14.31], [-6.635, -6.188, 14.356], [-6.904, -13.467, 14.16], [-2.038, -10.024, 16.247], [-3.79, 0.041, 16.056], [-1.437, -1.326, 16.049], [-2.997, -5.221, 16.3], [-4.483, -8.791, 16.192], [-6.091, -12.56, 16.272], [-5.443, -3.89, 16.257], [-6.964, -7.69, 16.272], [-8.53, -11.342, 16.113], [-7.836, -2.596, 16.034], [-0.546, -6.403, 16.268], [-2.515, -7.64, 16.21], [-4.03, -11.23, 16.21], [-1.716, -12.638, 16.197], [-3.41, -2.765, 15.96], [-5.014, -6.391, 16.204], [-6.461, -10.061, 16.154], [-5.789, -1.308, 15.988], [-7.43, -5.146, 16.245], [-8.935, -8.844, 16.089], [-8.195, -0.042, 16.003], [-0.954, -3.917, 16.17], [-1.304, -8.273, 18.178], [-2.933, -12.074, 18.167], [-0.507, 0.622, 18.126], [-2.16, -3.166, 18.124], [-3.745, -7.01, 18.194], [-5.343, -10.777, 18.18], [-4.566, -1.908, 18.072], [-6.176, -5.731, 18.198], [-7.764, -9.538, 18.158], [-6.975, -0.641, 18.086], [-8.606, -4.44, 18.197], [-3.322, -9.516, 18.2], [-4.946, 0.616, 18.158], [-2.554, -0.628, 18.12], [-4.168, -4.45, 18.2], [-5.748, -8.264, 18.199], [-7.373, -12.069, 18.169], [-6.604, -3.162, 18.158], [-8.183, -6.999, 18.202], [-0.891, -10.818, 18.17], [-9.007, -1.902, 18.097], [-1.738, -5.73, 18.214], [-2.136, -10.175, 20.164], [-3.749, 0.002, 20.164], [-1.33, -1.271, 20.164], [-2.943, -5.087, 20.164], [-4.555, -8.903, 20.164], [-6.168, -12.72, 20.164], [-5.361, -3.815, 20.164], [-6.974, -7.631, 20.164], [-8.586, -11.448, 20.164], [-7.78, -2.543, 20.164], [-0.524, -6.359, 20.164], [-2.54, -7.631, 20.164], [-4.152, -11.448, 20.164], [-1.733, -12.72, 20.164], [-3.346, -2.543, 20.164], [-4.958, -6.359, 20.164], [-6.571, -10.175, 20.164], [-5.764, -1.271, 20.164], [-7.377, -5.087, 20.164], [-8.989, -8.903, 20.164], [-8.183, 0.002, 20.164], [-0.927, -3.815, 20.164], [-1.33, -8.267, 22.157], [-2.943, -12.084, 22.157], [-0.524, 0.638, 22.157], [-2.136, -3.179, 22.157], [-3.749, -6.995, 22.157], [-5.361, -10.812, 22.157], [-4.555, -1.907, 22.157], [-6.168, -5.723, 22.157], [-7.78, -9.539, 22.157], [-6.974, -0.634, 22.157], [-8.586, -4.451, 22.157], [-3.346, -9.539, 22.157], [-4.958, 0.638, 22.157], [-2.54, -0.635, 22.157], [-4.152, -4.451, 22.157], [-5.764, -8.267, 22.157], [-7.377, -12.084, 22.157], [-6.571, -3.179, 22.157], [-8.183, -6.995, 22.157], [-0.927, -10.812, 22.157], [-8.989, -1.907, 22.157], [-1.733, -5.723, 22.157]]}, "run_times": ["search of a film's placings with PET-MAD (208 atoms): 113 s on 16 vCPUs (AMD EPYC).", "r²SCAN+rVV10 relaxation of a slab, 5 runs (88 to 208 atoms): 43 to 899 s each on 16 vCPUs (AMD EPYC, Intel Xeon)."]}